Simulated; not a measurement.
{"formula": "FePdTeO6", "space_group": "P4_2nm", "property": "Bader charges", "method": {"name": "r²SCAN+U (U = 2.5 eV on Fe), with Bader's analysis of the density", "program": "our DFT code", "known_error": "In our tests on over 100 crystals, our DFT code's and VASP's mean charges of an element differed by 0.01 e in the median, and by about 0.3 e at most, in perchlorates, where our DFT code's match a calculation with all the electrons."}, "notes": ["Sites are numbered by element in the order of the structure's list, and are given only where an element's atoms differ by 0.05 e or more.", "A Bader charge is not an oxidation state: in a salt it's usually smaller, and in an alloy it also counts how the atoms share the space.", "Our own script averages the atoms' charges, and gives any maximum of the density on a bond between two like atoms of a non-metal or metalloid to those atoms.", "The values leave out spin–orbit coupling.", "The remaining notes are on the crystal's structure and ground state.", "r²SCAN+U can choose the wrong magnetic order, or give one to a crystal that really has none."], "caution": "The crystal's structure or ground state is in some doubt; see the notes after the results.", "values": {"mean_charges_e": {"Fe": 1.98, "Pd": 1.4, "Te": 3.39, "O": -1.13}, "charges_of_unlike_sites_e": {"O1": -1.13, "O2": -1.12, "O3": -1.14}, "mean_basin_volumes_Å3": {"Fe": 7.6, "Pd": 12.1, "Te": 8.8, "O": 12.0}}, "structure": {"cell": {"a": 4.65, "c": 9.289}, "sites": [["Fe", "2a", 0, 0, 0], ["Pd", "2a", 0, 0, 0.331], ["Te", "2a", 0, 0, 0.6654], ["O", "4c", 0.1872, 0.1872, 0.8271], ["O", "4c", 0.1944, 0.1944, 0.508], ["O", "4c", 0.2044, 0.2044, 0.1592]], "relaxed_in": "r²SCAN+U (U = 2.5 eV on Fe)", "starting_structure": "a calculated one from the Alexandria database"}, "ground_state": {"method": "r²SCAN+U", "program": "our DFT code", "energy_above_hull_meV_per_atom": 25, "magnetic_order": "ferrimagnetic"}, "notes_on_the_results": {"notes": ["The remaining notes are on the crystal's structure and ground state.", "A distortion to a lower symmetry strains the crystal by up to 1.3% and shifts atoms by up to 0.08 Å, which is averaged out in the structure that is given.", "The crystal has moments on Pd, which has no U, and in our tests on such compounds so narrow a gap in r²SCAN+U was typically a seventh of HSE06's."]}, "run_times": {"this_property": ["Our DFT code, r²SCAN+U single point with Bader charges (36 atoms, 128 k-points, spin-polarised): 3.9 min on 16 vCPUs (AMD EPYC)."]}}